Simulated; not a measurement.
{"formula": "NaCaDyF6", "space_group": "P3", "property": "Bader charges", "method": {"name": "r²SCAN, with Bader's analysis of the density", "program": "our DFT code", "known_error": "In our tests on ten compounds of lanthanides with 4f in the core, our DFT code's charge on the lanthanide was 0.03 to 0.08 e higher than VASP's, and no other element's differed by more."}, "notes": ["A Bader charge is not an oxidation state: in a salt it's usually smaller, and in an alloy it also counts how the atoms share the space.", "Our own script averages the atoms' charges, and gives any maximum of the density on a bond between two like atoms of a non-metal or metalloid to those atoms.", "The remaining notes are on the crystal's structure and ground state.", "Dy is calculated as trivalent, with its 4f electrons held in the core, so their moment and levels are left out. Its PAW file is pslibrary's, regenerated with an added f projector that was set by agreement with VASP.", "The gap in r²SCAN is usually too narrow, but the 4f levels that are left out, above all Pr's and Tb's, can really lie inside a wide gap, and make the real one narrower still."], "structure": {"cell": {"a": 5.951, "c": 3.536}, "sites": [["Na", "1a", 0, 0, 0], ["Ca", "1b", "1/3", "2/3", 0.2237], ["Dy", "1c", "2/3", "1/3", 0.7119], ["F", "3d", 0.0712, 0.6879, 0.7196], ["F", "3d", 0.3997, 0.0935, 0.2142]], "relaxed_in": "r²SCAN", "starting_structure": "a calculated one, made by putting other elements into a structure from the Materials Project or the Crystallography Open Database and relaxing it with the learned potential PET-OMat"}, "values": {"mean_charges_e": {"Na": 0.91, "Ca": 1.69, "Dy": 2.37, "F": -0.83}, "mean_basin_volumes_Å3": {"Na": 8.4, "Ca": 10.9, "Dy": 12.2, "F": 12.8}}, "ground_state": {"method": "r²SCAN", "program": "our DFT code", "energy_above_hull_meV_per_atom": 0, "magnetic_order_without_4f_moments": "none"}, "run_times": {"this_property": ["Our DFT code, r²SCAN single point with Bader charges (9 atoms, 384 k-points): 24 s on 4 vCPUs (Intel Xeon)."]}}